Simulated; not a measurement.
{"material": "amorphous Sc₁O₀.₉₁N₀.₃₉ on monolayer WSe₂", "family": "amorphous insulators on monolayer channels", "design": {"channel": "WSe2", "host": "Sc", "guest": null, "share": 0.1, "nitrogen": 0.3}, "what": "band alignment of amorphous Sc₁O₀.₉₁N₀.₃₉ and monolayer WSe₂, as the mean of 15 stacks", "method": "A stack is periodic, with one perfect trigonal prismatic sheet of 12 formula units between the two faces of a film of the insulator. The film was melted and quenched alone by the learned potential PET-MAD, with every mass set to 25 u, and four hydrogens on each face, which extra anions balance (two H₂O in an oxide). Restraints kept it within 21 Å, the anions apart, and each hydrogen on an anion near its face. That potential, with D3's dispersion, laid the sheet on the film and set the stack's height. Then r²SCAN+rVV10 relaxed its atoms for up to about eight steps at Γ, and r²SCAN at one other k-point lined up the sheet and the film's middle by the potentials at their atoms. The insulator's edges are medians over 4 cells of the glass alone, which PET-MAD quenched and r²SCAN relaxed. They are from PBE0 with 1/ε∞ of exact exchange, in one snapshot of PET-MAD's zero-point and 300 K vibrations. The sheet is cut from the 2H crystal, as r²SCAN+rVV10 relaxes that. Its edges are the free sheet's in HSE06, each moved as spin–orbit coupling moves r²SCAN's. The code is our DFT code, but for the crystal, the spin–orbit shifts and the glass's ε∞, which are VASP's. VASP is version 6.6.1, in our patched build r9 for the channel, and our patched build r10 for the permittivity. Stacks and cells of the glass are tested by their structures, with limits of our own, and those that fail are left out of the means. A stack fails if its film flew apart in the melt, if its film is polarised, if it holds a molecule of N₂, or if it partly crystallised. A cell of the glass fails for either of the last two reasons, and also counts as partly crystallised if neighbouring cations' bond-order vectors q₆ overlap by over 0.5 on average. One with a bond between two anions is also run in r²SCAN on 2×2×2 k-points, and fails unless it has a gap of at least 0.5 eV there. Any that fail several tests are counted under only one. The method's own check against measurements was made without these tests. A film counts as polarised if its ions' formal charges, such as −2 for O, add up to a dipole of over 15 e Å, or if its potential varies by over 1 eV with depth. That potential is r²SCAN's at the atoms, less the bulk glass's, averaged over each of six layers 3 Å deep, and without the part that the two surfaces share in the median of this design's films. PET-MAD gives forces in two ways, as the gradient of its energy and by a quicker direct prediction, which needn't agree with it. The glass alone was quenched with the gradient. The stacks, and the glasses in the method's own check against measurements, were quenched with the direct forces. The optical permittivity is from r²SCAN in VASP.", "check_against_measurements": {"summary": "This method failed its check, against 20 barriers for holes by photoemission on MoS₂ and WS₂ of one or more layers. A change of insulator was 1.31 eV off (root mean square), where 0.5 was allowed and predicting no change gives 1.28. The values were 1.0 eV off, and the worst, one each of TiO₂ and ZnO, 2.5 eV. Three changes of channel on silica were 0.95 eV off, against 0.57. Six conduction edges by internal photoemission were from 0.4 eV too low to 1.4 eV too high. These figures are from before hydrogen was tethered to the anions in the melt. The channel's gap, which the barrier for electrons subtracts, is unchecked, as are the density, the permittivity and the bonds.", "properties": {}}, "caveats": ["A stack has a gap if r²SCAN gives it over 0.3 eV at its one k-point. The others are averaged in, and the mean is unsound if they are the majority.", "By our own rule, a cell is partly crystallised if its cations' strongest Bragg peak is over half a perfect crystal's. Glassy ones have 0.15 to 0.4 of it, and some lie between.", "The hybrid's gaps of these glasses can miss those of real films by about 2 eV either way. Silica's is 9.9 eV against a measured 8.9 (Afanas'ev and Stesmans, 2000).", "The quick quench leaves defects in some films, such as molecules of water, or silicon with under four anions."], "caution": "Some of these results are doubtful; see the notes after them.", "percent_of_stacks_with_a_gap": 100.0, "channel_gap_ev": 1.763, "values": {"electron_barrier_ev": 1.916, "hole_barrier_ev": 0.368, "insulator_gap_ev": 4.047, "density_g_cm3": 3.646, "optical_permittivity": 5.119}, "standard_errors_of_sampling": {"electron_barrier_ev": 0.114, "hole_barrier_ev": 0.1, "insulator_gap_ev": 0.028, "density_g_cm3": 0.035, "optical_permittivity": 0.037}, "standard_deviation_between_stacks_ev": 0.347, "with_the_glass_edges_from": {"r2scan": {"electron_barrier_ev": 1.457, "hole_barrier_ev": -0.224}, "hse06": {"electron_barrier_ev": 1.901, "hole_barrier_ev": 0.247}, "dielectric_dependent_pbe0_at_rest": {"electron_barrier_ev": 2.047, "hole_barrier_ev": 0.394}}, "tests_of_the_structures": {"stacks": {"calculated": 16, "passed": 15, "partly_crystallised": 1}, "cells_of_the_glass": {"calculated": 6, "passed": 4, "partly_crystallised": 2}}, "estimate_for_four_sheets": {"how": "No such stack was calculated. Four free sheets' edges are placed by the potentials at their outermost sheet's atoms, in the monolayer's line-up. They are from a 6×6 k-mesh, which can widen the gap by about 0.1 eV.", "electron_barrier_ev": 2.032, "hole_barrier_ev": 0.425, "channel_gap_ev": 1.59}, "definitions": "The barrier for holes is the channel's valence edge less the insulator's, and that for electrons is the insulator's conduction edge less the channel's. By our own rule, the glass's valence edge passes over one filled level for every 20 anions, which in oxides usually puts it 0.2 to 0.7 eV under the highest, and with nitrogen can put it further. Its conduction edge passes over up to as many empty levels that are spread over fewer than ten atoms.", "notes_on_the_results": {"caveats": ["The barriers rest on the dipoles of the film's faces, which the potential and the assumed amount of hydrogen set, and the standard errors leave that out. The potential feels no long-range field, and nothing keeps a film unpolarised. So a stack's barriers are for the film's middle, between faces whose own can differ by up to 1 eV in the stacks that count. An insulator that is grown on a sheet may meet it quite differently, and its screening of the sheet's gap isn't included."]}, "run_times": ["r²SCAN and HSE06 on the channel in our DFT code, 2 runs (3 to 12 atoms): 24 to 45 s each on 16 vCPUs (AMD EPYC, Intel Xeon).", "melt and quench of the film with PET-MAD, 16 runs (143 atoms): 2,053 to 2,684 s each on 4 vCPUs (AMD EPYC).", "relaxation of the sheet on the film with PET-MAD and D3, 16 runs (179 atoms): 189 to 720 s each on 4 vCPUs (AMD EPYC).", "r²SCAN+rVV10 relaxation of the stack in our DFT code, 16 runs (179 atoms): 80 to 306 s each on 16 vCPUs (AMD EPYC, Intel Xeon).", "melt, quench and vibrations of the glass with PET-MAD, on its energy's gradient, 6 runs (106 atoms): 2,979 to 3,150 s each on 4 vCPUs (AMD EPYC).", "r²SCAN relaxation of the glass in our DFT code, 6 runs (106 atoms): 64 to 254 s each on 16 vCPUs (AMD EPYC, Intel Xeon).", "levels of the glass in our DFT code, once with HSE06 and twice with dielectric-dependent PBE0, 6 runs (106 atoms): 307 to 524 s each on 16 vCPUs (AMD EPYC, Intel Xeon)."]}